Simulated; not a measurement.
{"formula": "CaHfBi2", "space_group": "R-3m", "property": "relaxed structure and formation energy", "method": {"name": "r²SCAN+rVV10", "program": "dft"}, "notes": ["A learned potential took the relaxation's first steps, and DFT finished it. No distortion of lower symmetry was looked for, except any that an order of spins or orbitals brings, so the crystal may be unstable against one.", "The values with spin–orbit coupling rest on a further run, with no atom moved. All the others leave it out.", "The hull is built from a list of measured and predicted phases of these elements, in the same method. Most of those were relaxed by a learned potential and then loosely by DFT, which in a few left the potential's cell as it was.", "In our tests the cohesive energies of 22 transition metals missed by 0.4 eV per atom on average, and a compound carries its elements' errors in proportion.", "Without spin–orbit coupling, which lowers free atoms of Tl, Pb, Bi and Po, the cohesive energy is too high.", "The states at the Fermi level are averaged over about 0.1 eV.", "The formation energy is relative to fcc Ca, hcp Hf and rhombohedral Bi.", "Our list of phases has no other structure of this formula, so none was compared."], "values": {"formation_energy_eV_per_atom": -0.634, "energy_above_hull_meV_per_atom": 0, "cohesive_energy_eV_per_atom": 4.13, "band_gap_eV": 0.0, "states_at_fermi_level_per_eV_per_atom": 0.19, "unenhanced_sommerfeld_coefficient_mJ_per_K2_per_mol_of_atoms": 0.44, "density_g_per_cm3": 9.02, "volume_Å3_per_atom": 29.28, "magnetic_order": "none", "formation_energy_with_spin_orbit_eV_per_atom": -0.626, "band_gap_with_spin_orbit_eV": 0.0, "states_at_fermi_level_with_spin_orbit_per_eV_per_atom": 0.22, "dimensions_of_bonding": 3, "is_polar": false, "nearest_neighbours_Å": {"Hf–Bi": 2.99, "Ca–Bi": 3.19}, "neighbours": {"Ca": "6 Bi at 3.19 Å [octahedron, angles 84 to 96°]", "Hf": "6 Bi at 2.99 Å [octahedron]", "Bi": "3 Hf at 2.99 Å and 3 Ca at 3.19 Å"}, "lowest_mixture_of_other_formulas": [{"formula": "Ca11Bi10", "space_group": "I4/mmm", "share_of_atoms": 0.477, "formation_energy_eV_per_atom": -0.98, "structure_is_from": "the Materials Project"}, {"formula": "Hf8Bi9", "space_group": "P4/nmm", "share_of_atoms": 0.386, "formation_energy_eV_per_atom": -0.273, "structure_is_by_analogy": true}, {"formula": "HfBi", "space_group": "Cmcm", "share_of_atoms": 0.136, "formation_energy_eV_per_atom": -0.286, "structure_is_from": "the Materials Project"}], "energy_above_that_mixture_meV_per_atom": -22}, "structure": {"cell": {"a": 4.277, "c": 22.177}, "sites": [["Ca", "3a", 0, 0, 0], ["Hf", "3b", 0, 0, 0.5], ["Bi", "6c", 0, 0, 0.2426]], "relaxed_in": "r²SCAN+rVV10", "before_relaxation": {"source": "a calculated one from the Alexandria database", "space_group": "R-3m", "cell": {"a": 4.308, "c": 22.51}, "sites": [["Ca", "3a", 0, 0, 0], ["Hf", "3b", 0, 0, 0.5], ["Bi", "6c", 0, 0, 0.2423]]}}, "notes_on_the_results": {"notes": ["The relaxed crystal is itself among the listed phases, one built by analogy with a form of CaHfSb₂.", "No moments survive from a start with parallel spins.", "Its electrons could fill whole bands, but these overlap the next by at least 1.05 eV."], "on_the_method": {"known_error": "On compounds with a large volume per atom in our tests, it missed measured formation enthalpies by 0.06 eV per atom and volumes by 1.7% on average. Its competing phases and elements may have used any of our builds. Put on one zero, their energies agreed within 0.13 meV per atom in nine of ten, but about one magnetic run in fifty ended in another state."}}, "run_times": {"relaxation_and_ground_state": ["The learned potential PET-MAD, first guess at the structure, which DFT may not use (4 atoms): 11 s on 4 vCPUs (AMD EPYC).", "r²SCAN+rVV10 single point, 3 runs (4 atoms): from 6 s (256 k-points, light settings) to 9 s (256 k-points, spin-polarised, light settings) on 4 vCPUs (AMD EPYC), summing to 22 s.", "r²SCAN+rVV10 relaxation (4 atoms, 392 k-points, 5 steps): 12 s on 4 vCPUs (AMD EPYC).", "r²SCAN+rVV10 relaxation (4 atoms, 2,048 k-points, 3 steps): 11 s on 16 vCPUs (AMD EPYC).", "r²SCAN+rVV10 single point with band energies (4 atoms, 400 k-points, bands at 229 k-points): 15 s on 4 vCPUs (AMD EPYC).", "r²SCAN+rVV10 single point with density of states (4 atoms, 1,323 k-points): 16 s on 4 vCPUs (AMD EPYC).", "r²SCAN+rVV10+SOC single point with density of states (4 atoms, 1,323 k-points): 21 s on 16 vCPUs (AMD EPYC).", "Together these used 14 vCPU-minutes."]}}